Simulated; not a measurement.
{"formula": "Rb2BeMnS4", "space_group": "Fddd", "property": "magnetic ground state among collinear orders", "method": {"name": "r²SCAN+rVV10", "program": "dft", "known_error": "On insulators without a U in our tests, it told rightly whether a magnet has a net moment or is an antiferromagnet in 124 of 135, missed measured ordered moments by 0.4 μB on average, and gave an order to 9 of 22 that really have none. Its competing phases and elements may have used any of our builds. Put on one zero, their energies agreed within 0.13 meV per atom in nine of ten, but about one magnetic run in fifty ended in another state."}, "notes": ["The moments are spins alone, and a site's is that within a sphere whose radius is about 0.4 of its atom's shortest bond.", "Without a U, the gap in r²SCAN+rVV10 of a compound with moments on an open d shell can be several times too narrow."], "caution": "Some of these results are doubtful; see the notes after them.", "structure": {"origin_choice": 2, "cell": {"a": 5.614, "b": 12.581, "c": 23.128}, "sites": [["Rb", "16g", 0.125, 0.125, 0.3023], ["Be", "8a", 0.125, 0.125, 0.125], ["Mn", "8b", 0.125, 0.125, 0.625], ["S", "32h", 0.1142, 0.2844, 0.4246]], "relaxed_in": "r²SCAN+rVV10", "starting_structure": "a calculated one from the Alexandria database"}, "values": {"magnetic_order": "antiferromagnetic", "kind_of_order_is_decided_in_this_method": true, "net_moment_μB_per_formula_unit": 0.0, "site_moments_μB": {"Mn": [2.71, -2.71]}, "list_of_orders": [{"order": "the ground state's order (spins opposed in all of the Mn–Mn pairs at 5.61 Å, 1/4 at 6.73 Å and half at 6.90 Å)", "energy_meV_per_magnetic_atom": -46}, {"order": "spins opposed in all of the Mn–Mn pairs at 5.61 Å, 3/4 at 6.73 Å and half at 6.90 Å", "energy_meV_per_magnetic_atom": -45}, {"order": "parallel spins", "energy_meV_per_magnetic_atom": 0}, {"order": "spins opposed in none of the Mn–Mn pairs at 5.61 Å, half at 6.73 Å and none at 6.90 Å", "energy_meV_per_magnetic_atom": 1.7}]}, "ground_state": {"method": "r²SCAN+rVV10", "program": "dft", "energy_above_hull_meV_per_atom": 68}, "notes_on_the_results": {"notes": ["By their coarse meshes of k-points, the list's energies can be several meV off.", "Spins are opposed in all of the Mn–Mn pairs at 5.61 Å and in 1/4 at 6.73 Å. The spins form (111) layers 1.2 to 3.8 Å apart, two up and two down.", "This is the lowest state found from seven collinear starts. The list's distances and energies, per Mn, are from rougher runs with fewer k-points, on the structure relaxed from parallel spins. With the two compared states relaxed and with the full k-points, this state lies 46 meV per Mn below parallel spins. The list leaves out further states, from +3.4 up."]}}